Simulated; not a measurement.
{"formula": "CoIrZnGa", "space_group": "F-43m", "property": "Mössbauer parameters", "of": {"nucleus": "193Ir"}, "method": {"name": "r²SCAN", "program": "dft", "known_error": "These runs use the DFT code's usual PAW data, as the ground state did."}, "notes": ["The hyperfine field rests on the calculated magnetic order, leaves out its orbital and dipolar parts, which can be as large, and isn't given as a value. It has hardly been tested at this nucleus, and may be several times off.", "Spin–orbit coupling is left out, which can move the gradients at and beside Ir. In our tests it moved some heavy elements' by next to nothing, and Bi's in Bi₂Se₃ by over half.", "The gradients are those of the magnetic state, whose order, uneven filling of the orbitals or slight distortion can give a site a gradient or an asymmetry that the structure's symmetry forbids.", "The remaining notes are on the crystal's structure and ground state.", "r²SCAN puts the magnetic metals Cr, Fe and Co too low in energy beside many of their compounds, so one that has been made can seem unstable, most of all where that element is among its competing phases."], "caution": "The crystal's structure or ground state is in some doubt; see the notes after the results.", "values": {"sites": {"Ir": {"isomer_shift_mm_per_s": -0.26, "quadrupole_splitting_mm_per_s": 0.05, "Vzz_1e21_V_per_m2": 0.34, "asymmetry": 0, "Vzz_axis": "along ⟨111⟩ (along its bonds to Ga and Zn)", "contact_hyperfine_field_T": null}}}, "structure": {"cell": {"a": 5.919}, "sites": [["Co", "4a", 0, 0, 0], ["Ir", "4b", 0.5, 0.5, 0.5], ["Zn", "4c", 0.25, 0.25, 0.25], ["Ga", "4d", 0.75, 0.75, 0.75]], "relaxed_in": "r²SCAN", "starting_structure": "a calculated one from the Open Quantum Materials Database"}, "ground_state": {"method": "r²SCAN", "program": "dft", "energy_above_hull_meV_per_atom": 37, "magnetic_order": "antiferromagnetic"}, "notes_on_the_results": {"notes": ["The parameters are for atoms at rest. Velocities are for the γ ray of 73 keV. The splitting has the sign of eQVzz, for the ground level's tabulated quadrupole moment Q of +751 mb (Stone, IAEA, INDC(NDS)-0833, 2021).", "At Ir, a coarser mesh of k-points changes the quadrupole splitting by 0.01 mm/s.", "At Ir the calculation gives a contact hyperfine field of size 0.8 T.", "By Löwdin's projections in the DFT code, Ir's d orbitals hold 8.36 electrons, and dxy + dx²−y² − (dxz + dyz)/2 − dz² is +0.01, with z along the axis of Vzz. These counts move charge from anions to cations, so they compare only between sites with like neighbours, and to about 0.03 electron. A positive imbalance makes Vzz more positive, but uneven p orbitals, which aren't counted, often outweigh it.", "The isomer shift is against Ir metal, from the density at the nucleus by a straight line that is fitted to the measured shifts of 7 sites. So few sites make the known error itself unsure, and five of them are complex ions, which we calculated in salts of our own choice.", "The structure's symmetry would allow no gradient at Ir, but the magnetic order, or a distortion too slight to be shown, breaks that symmetry.", "The remaining notes are on the crystal's structure and ground state.", "Only some starts reach its moments, and DFT often gives such a metal moments that the real one lacks, so this one's may not be real."]}, "run_times": {"this_property": ["r²SCAN single point with electric field gradients (8 atoms, 4,000 k-points, spin-polarised): 54 s on 16 vCPUs (Intel Xeon).", "r²SCAN single point with electric field gradients on a coarser k-mesh as a check, 2 runs (8 atoms, 2,048 k-points, spin-polarised): 71 s to 3.9 min each on 4 vCPUs (Intel Xeon).", "r²SCAN search for the lowest filling of the orbitals with electric field gradients on a coarser k-mesh as a check (8 atoms, 2,048 k-points, spin-polarised): 1.8 min on 4 vCPUs (Intel Xeon).", "r²SCAN single point (8 atoms, 864 k-points, spin-polarised): 95 s on 4 vCPUs (Intel Xeon).", "Together these used 48 vCPU-minutes."]}}